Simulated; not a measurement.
{"formula": "MgAuZn4", "space_group": "F-43m", "property": "orbital make-up of the electronic states", "method": {"name": "r²SCAN, with Löwdin's projections of the states", "program": "our DFT code", "known_error": "In our tests on 61 crystals, our DFT code and VASP agreed within 0.05 eV on a centre and 1 point on a share nine times in ten, but another choice of orbitals often changes a share by 10 to 60% of itself, and typically moves a centre by 0.1 eV, or by 0.3 for an early metal's d and 0.7 for a metal's p."}, "notes": ["Our DFT code projects the states on free atoms' orbitals, made orthogonal by Löwdin's method, and our own script averages over energy, so counts and shares are approximate.", "A shell's centre is the mean energy of the middle 80% of its filled states, over all its element's atoms, and its marks are the means around their 10% and 90% points. Its count includes its share of the bonds, so a formally empty shell has one too.", "In our tests against measurement (in arXiv:1505.05245 and arXiv:2007.11150), r²SCAN put the d states of Zn and Cd 1.6 to 3.2 eV too high.", "Energies are from the Fermi level, and states are counted down to −12 eV, or −17 for Zn 3d. A shell may have gaps between its marks, so its centre is a mean and needn't be a level. Weight in a distant band can pull a mark far out, and the centre too.", "Densities of states are of both spins, and are converged to about 5%, except beside narrow peaks and in dips. Those at the Fermi level are averaged over about 0.1 eV, so beside a steep edge they take in its tail.", "These states are calculated without spin–orbit coupling, which would split Au 5d."], "caution": "Some of these results are doubtful; see the notes after them.", "structure": {"cell": {"a": 7.145}, "sites": [["Mg", "4a", 0, 0, 0], ["Au", "4c", 0.25, 0.25, 0.25], ["Zn", "16e", 0.6249, 0.6249, 0.6249]], "relaxed_in": "r²SCAN", "starting_structure": "a calculated one from the Alexandria database"}, "values": {"filled_shells": {"Au 5d": {"electrons_per_atom": 9.8, "centre_eV": -5.39, "lower_mark_eV": -6.7, "upper_mark_eV": -4.2}, "Zn 3d": {"electrons_per_atom": 10.0, "centre_eV": -8.48, "lower_mark_eV": -9.1, "upper_mark_eV": -7.9}}, "states_at_the_fermi_level_per_eV_per_atom": 0.37, "mean_states_per_eV_per_atom_in_ranges_from_the_fermi_level": {"−1.5 to 0 eV": 0.17, "−0.3 to 0 eV": 0.27, "0 to 0.3 eV": 0.33, "0 to 1.5 eV": 0.3}, "shares_at_the_fermi_level_percent": {"Au 5d": 6, "Zn 3d": 2, "the rest": 92}, "states_at_the_fermi_level_per_eV_per_atom_of_its_element": {"Au 5d": 0.14, "Zn 3d": 0.01}}, "ground_state": {"method": "r²SCAN", "program": "our DFT code", "energy_above_hull_meV_per_atom": 49, "magnetic_order": "none"}, "notes_on_the_results": {"notes": ["Within 1.5 eV of the Fermi level the density of states, per eV and atom and averaged over about 0.1 eV, is highest (0.42) at +1.30 eV. Within 1.5 eV of the Fermi level it is lowest (0.085) at −0.70 eV.", "The rest of the states lies in shells that aren't named, such as most elements' outer s, or in no orbital, as between the atoms. At the Fermi level it is so large that the named shells are a poor description. Most metals' empty p shells aren't projected on, so their neighbours' counts and shares take in part of that weight."]}, "run_times": {"this_property": ["Our DFT code, r²SCAN single point with density of states (6 atoms, 9×9×9 k-mesh, 16×16×16 k-mesh for the density of states): 28 s on 4 vCPUs (AMD EPYC)."]}}